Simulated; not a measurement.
{"formula": "Ba6ZnGa3", "space_group": "P2_1/m", "property": "orbital make-up of the electronic states", "method": {"name": "r²SCAN, with Löwdin's projections of the states", "program": "our DFT code", "known_error": "In our tests on 61 crystals, our DFT code and VASP agreed within 0.05 eV on a centre and 1 point on a share nine times in ten, but another choice of orbitals often changes a share by 10 to 60% of itself, and typically moves a centre by 0.1 eV, or by 0.3 for an early metal's d and 0.7 for a metal's p."}, "notes": ["Our DFT code projects the states on free atoms' orbitals, made orthogonal by Löwdin's method, and our own script averages over energy, so counts and shares are approximate.", "A shell's centre is the mean energy of the middle 80% of its filled states, over all its element's atoms, and its marks are the means around their 10% and 90% points. Its count includes its share of the bonds, so a formally empty shell has one too.", "In our tests against measurement (in arXiv:1505.05245 and arXiv:2007.11150), r²SCAN put the d states of Zn and Cd 1.6 to 3.2 eV too high.", "Energies are from the Fermi level, and states are counted down to −17 eV. A shell may have gaps between its marks, so its centre is a mean and needn't be a level. Weight in a distant band can pull a mark far out, and the centre too.", "Densities of states are of both spins, and are converged to about 5%, except beside narrow peaks and in dips. Those at the Fermi level are averaged over about 0.1 eV, so beside a steep edge they take in its tail.", "The rest of the states lies in shells that aren't named, such as most elements' outer s, or in no orbital, as between the atoms. Most metals' empty p shells aren't projected on, so their neighbours' counts and shares take in part of that weight.", "The empty d shell of Ba is projected on for the shares, and not for the counts.", "The d shell of Ba is wide enough to take in part of the neighbours' states, so its weight at the Fermi level can be too high.", "These states are calculated without spin–orbit coupling, which would split Ba 5p."], "caution": "The crystal's structure or ground state is in some doubt; see the notes after the results.", "structure": {"cell": {"a": 10.214, "b": 5.726, "c": 13.646, "beta": 112.65}, "sites": [["Ba", "2e", 0.0306, 0.25, 0.4139], ["Ba", "2e", 0.236, 0.25, 0.9883], ["Ba", "2e", 0.3846, 0.25, 0.369], ["Ba", "2e", 0.3569, 0.25, 0.6465], ["Ba", "2e", 0.6709, 0.25, 0.1714], ["Ba", "2e", 0.8316, 0.25, 0.8384], ["Zn", "2e", 0.5329, 0.25, 0.9079], ["Ga", "2e", 0.0493, 0.25, 0.7104], ["Ga", "2e", 0.7483, 0.25, 0.5397], ["Ga", "2e", 0.9966, 0.25, 0.1501]], "relaxed_in": "r²SCAN", "starting_structure": "a guess, made by putting other elements into a known structure and scaling its cell"}, "values": {"filled_shells": {"Ba 5p": {"electrons_per_atom": 6.0, "centre_eV": -14.32, "lower_mark_eV": -14.8, "upper_mark_eV": -13.9}, "Zn 3d": {"electrons_per_atom": 10.0, "centre_eV": -7.24, "lower_mark_eV": -7.3, "upper_mark_eV": -7.2}, "Ga 4s": {"electrons_per_atom": 1.6, "centre_eV": -5.51, "lower_mark_eV": -6.5, "upper_mark_eV": -4.1}, "Ga 4p": {"electrons_per_atom": 2.9, "centre_eV": -1.04, "lower_mark_eV": -4.8, "upper_mark_eV": -0.3}}, "states_at_the_fermi_level_per_eV_per_atom": 0.66, "mean_states_per_eV_per_atom_in_ranges_from_the_fermi_level": {"−1.5 to 0 eV": 0.86, "−0.3 to 0 eV": 0.69, "0 to 0.3 eV": 0.81, "0 to 1.5 eV": 0.94}, "shares_at_the_fermi_level_percent": {"Ba 5d": 61, "Ga 4p": 22, "Ga 4s": 1, "the rest": 16}, "states_at_the_fermi_level_per_eV_per_atom_of_its_element": {"Ba 5d": 0.66, "Zn 3d": 0.005, "Ga 4s": 0.032, "Ga 4p": 0.49}}, "ground_state": {"method": "r²SCAN", "program": "our DFT code", "energy_above_hull_meV_per_atom": 93, "magnetic_order": "none"}, "notes_on_the_results": {"notes": ["Within 1.5 eV of the Fermi level the density of states, per eV and atom and averaged over about 0.1 eV, is highest (1.31) at +1.25 eV. Within 1.5 eV of the Fermi level it is lowest (0.63) at −0.05 eV.", "The remaining notes are on the crystal's structure and ground state.", "Started from a learned potential's guess instead, DFT relaxes the crystal into another form, with space group P2_1/m and 41.81 Å³ per atom, which is 21 meV per atom lower, and which the energy above the hull doesn't count."]}, "run_times": {"this_property": ["Our DFT code, r²SCAN single point with density of states, 2 runs (20 atoms, 72 k-points, 504-point k-mesh for the density of states): 2.5 to 3.4 min each on 16 vCPUs (AMD EPYC).", "Of these, the runs added for the analysis of the shells (methods run: r²SCAN) used 40 vCPU-minutes.", "Of these, the runs added for the analysis of the Fermi level (methods run: r²SCAN) used 55 vCPU-minutes.", "A calculation may also rest on runs that weren't added for it."]}}